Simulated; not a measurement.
{"formula": "CsK2Ag3Bi2", "space_group": "R-3m", "property": "band gap under pressure", "method": {"name": "r²SCAN+rVV10, from cells of slightly less and more volume with the shape and atoms relaxed, at 0 K", "program": "dft", "known_error": "In our tests of r²SCAN on nine mostly stiff crystals without moments, the gap's dE/d ln V was on average 1.0 eV from the measured one and its dE/dP 7 meV per GPa, though a soft crystal's error per GPa can be many times that."}, "notes": ["The slopes leave out spin–orbit coupling, which can change them.", "The remaining notes are on the crystal's structure and ground state.", "The gap in r²SCAN+rVV10 is typically 20 to 30% too narrow, by our tests.", "With spin–orbit coupling a gap in r²SCAN+rVV10 is usually too narrow, so it needn't be nearer the real one than the gap without."], "values": {"gap_slope_with_pressure_meV_per_GPa": -88.5, "gap_slope_with_log_volume_eV": 1.89, "least_direct_gap_slope_with_log_volume_eV": 2.67, "hydrostatic_bulk_modulus_GPa": 21.4}, "structure": {"cell": {"a": 6.249, "c": 23.286}, "sites": [["Cs", "3a", 0, 0, 0], ["K", "6c", 0, 0, 0.4166], ["Ag", "9d", 0.5, 0, 0.5], ["Bi", "6c", 0, 0, 0.2581]], "relaxed_in": "r²SCAN+rVV10", "starting_structure": "a calculated one from the Open Quantum Materials Database"}, "ground_state": {"method": "r²SCAN+rVV10", "program": "dft", "energy_above_hull_meV_per_atom": 0, "band_gap_eV": 1.18, "band_gap_with_spin_orbit_eV": 0.87, "magnetic_order": "none"}, "notes_on_the_results": {"notes": ["With 2% less and more volume (steps of 0.02 in ln V), and the shape and atoms relaxed, the pressure changes by +0.45 and −0.40 GPa, which is a bulk modulus of 21.4 GPa. Each 1% of volume changes a by 0.32% and c by 0.36%.", "The r²SCAN+rVV10 gap changes by −39 meV when squeezed and by +37 meV when stretched, so dE/d ln V is 1.89 eV and dE/dP is −88.5 meV per GPa.", "The least direct gap changes by −54 meV when squeezed and by +53 meV when stretched, so its dE/d ln V is 2.67 eV and its dE/dP is −125.1 meV per GPa."]}, "run_times": {"this_property": ["r²SCAN+rVV10 relaxation in a fixed cell, 5 runs (8 atoms, 196 k-points): from 7 s (1 step) to 14 s (4 steps) on 16 vCPUs (Intel Xeon), summing to 54 s.", "r²SCAN+rVV10 single point with band energies, 3 runs (8 atoms, 49 k-points, bands at 28 k-points): 9 to 14 s each on 4 vCPUs (Intel Xeon), summing to 35 s.", "Together these used 17 vCPU-minutes."]}}